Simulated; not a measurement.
{"formula": "YSc2In3Te6", "space_group": "C2/m", "property": "relaxed structure and formation energy", "method": {"name": "r²SCAN+rVV10", "program": "our DFT code"}, "notes": ["A learned potential took the relaxation's first steps, and DFT finished it. No distortion of lower symmetry was looked for, except any that an order of spins or orbitals brings, so the crystal may be unstable against one.", "The values with spin–orbit coupling rest on a further run, with no atom moved. All the others leave it out. In our tests on six compounds, our DFT code and VASP differed by 0.01 eV per atom on average in the coupling's effect on the formation energy.", "The hull is built from a list of measured and predicted phases of these elements, in the same method. Most of those were relaxed by a learned potential and then loosely by DFT, which in a few left the potential's cell as it was.", "In our tests the cohesive energies of 22 transition metals missed by 0.4 eV per atom on average, and a compound carries its elements' errors in proportion.", "The states at the Fermi level are averaged over about 0.1 eV.", "A label such as In1 counts that element's sites, in the structure's order.", "Our list of phases has no other structure of this formula, so none was compared."], "structure": {"cell": {"a": 7.382, "b": 12.769, "c": 8.295, "beta": 107.23}, "sites": [["Y", "2a", 0, 0, 0], ["Sc", "4g", 0, 0.3327, 0], ["In", "2d", 0, 0.5, 0.5], ["In", "4h", 0, 0.162, 0.5], ["Te", "4i", 0.2748, 0, 0.788], ["Te", "8j", 0.2449, 0.1725, 0.217]], "relaxed_in": "r²SCAN+rVV10", "before_relaxation": {"source": "a calculated one from the Alexandria database", "space_group": "C2/m", "cell": {"a": 7.442, "b": 12.873, "c": 8.403, "beta": 107.15}, "sites": [["Y", "2a", 0, 0, 0], ["Sc", "4g", 0, 0.3326, 0], ["In", "2d", 0, 0.5, 0.5], ["In", "4h", 0, 0.1618, 0.5], ["Te", "4i", 0.2757, 0, 0.7902], ["Te", "8j", 0.2441, 0.1726, 0.2143]]}}, "values": {"formation_energy_eV_per_atom": -1.036, "energy_above_hull_meV_per_atom": 25, "cohesive_energy_eV_per_atom": 4.01, "band_gap_eV": 0.0, "states_at_fermi_level_per_eV_per_atom": 0.09, "unenhanced_sommerfeld_coefficient_mJ_per_K2_per_mol_of_atoms": 0.2, "density_g_per_cm3": 5.73, "volume_Å3_per_atom": 31.12, "magnetic_order": "none", "formation_energy_with_spin_orbit_eV_per_atom": -1.026, "band_gap_with_spin_orbit_eV": 0.0, "states_at_fermi_level_with_spin_orbit_per_eV_per_atom": 0.1, "dimensions_of_bonding": 3, "is_polar": false, "nearest_neighbours_Å": {"Sc–Te": 2.95, "Y–Te": 3.05, "In–Te": 3.29}, "neighbours": {"Y": "6 Te (2 at 3.05 and 4 at 3.07 Å) [YTe₆ octahedron]", "Sc": "6 Te (2 at 2.95, 2 at 2.96 and 2 at 2.97 Å) [ScTe₆ octahedron]", "In1": "6 Te (2 at 3.29 and 4 at 3.36 Å) [InTe₆ octahedron, angles 78 to 102°]", "In2": "6 Te (2 at 3.30, 2 at 3.35 and 2 at 3.36 Å) [InTe₆ octahedron, angles 78 to 104°]", "Te1": "2 Sc at 2.95 Å, 1 Y at 3.05 Å and 3 In (1 at 3.29 and 2 at 3.35 Å)", "Te2": "2 Sc at 2.96 and 2.97 Å, 1 Y at 3.07 Å and 3 In (1 at 3.30 and 2 at 3.36 Å)"}, "lowest_mixture_of_other_formulas": [{"formula": "Sc2Te3", "space_group": "Fddd", "share_of_atoms": 0.417, "formation_energy_eV_per_atom": -1.442, "structure_is_from": "the Materials Project"}, {"formula": "In4Te3", "space_group": "Pnnm", "share_of_atoms": 0.292, "formation_energy_eV_per_atom": -0.377, "structure_is_from": "the Materials Project"}, {"formula": "Y2Te3", "space_group": "Fddd", "share_of_atoms": 0.208, "formation_energy_eV_per_atom": -1.685, "structure_is_from": "the Materials Project"}, {"formula": "In", "share_of_atoms": 0.083}], "energy_above_that_mixture_meV_per_atom": 25}, "notes_on_the_results": {"notes": ["Through its 6 Te, Y shares edges with 6 Sc and 6 In, and corners with 6 In. Through its 6 Te, Sc shares edges with 3 Y, 3 Sc and 6 In, and corners with 6 In. Through its 6 Te, each In shares edges with 2 Y, 4 Sc and 6 In, and corners with 2 Y and 4 Sc.", "The formation energy is relative to hcp Y (ferromagnetic in r²SCAN+rVV10, unlike the real metal; the moments lower that metal by about 40 meV per Y atom), hcp Sc (ferromagnetic in r²SCAN+rVV10, unlike the real metal; the moments lower that metal by about 40 meV per Sc atom), fcc In and trigonal Te.", "No lower state came from starting with parallel spins.", "It has no gap, as the valence and conduction bands overlap, by at least 0.39 eV.", "With spin–orbit coupling it has no gap, as the valence and conduction bands overlap by at least 0.45 eV. Without it there is none, as they overlap by at least 0.39 eV. The two overlaps come from different k-points, so a change in them needn't all be the coupling's."], "on_the_method": {"known_error": "On compounds with a large volume per atom in our tests, it missed measured formation enthalpies by 0.06 eV per atom and volumes by 1.7% on average. Its competing phases and elements may have used any of our builds. Put on one zero, their energies agreed within 0.13 meV per atom in nine of ten, but about one magnetic run in fifty ended in another state."}}, "run_times": {"relaxation_and_ground_state": ["The learned potential PET-MAD, first guess at the structure, which DFT may not use (12 atoms): 11 s on 4 vCPUs (AMD EPYC).", "Our DFT code, r²SCAN+rVV10 single point (12 atoms, 3×3×3 k-mesh, spin-polarised): 20 s on 4 vCPUs (AMD EPYC).", "Our DFT code, r²SCAN+rVV10 single point, 4 runs (12 atoms): from 6 s (100 k-points, light settings) to 12 s (100 k-points, spin-polarised, light settings) on 16 vCPUs (AMD EPYC), summing to 38 s.", "Our DFT code, r²SCAN+rVV10 relaxation, 2 runs (12 atoms): 18 s (63 k-points, 6 steps) and 25 s (240 k-points, 4 steps) on 16 vCPUs (AMD EPYC).", "Our DFT code, r²SCAN+rVV10 single point with band energies, 3 runs (12 atoms, 135 k-points): from 12 s (bands at 17 k-points) to 22 s (bands at 196 k-points) on 16 vCPUs (AMD EPYC), summing to 47 s.", "Our DFT code, r²SCAN+rVV10 single point with density of states (12 atoms, 63 k-points, 504-point k-mesh for the density of states): 23 s on 16 vCPUs (AMD EPYC).", "Our DFT code, r²SCAN+rVV10+SOC single point with density of states (12 atoms, 63 k-points, 504-point k-mesh for the density of states): 5.9 min on 16 vCPUs (AMD EPYC).", "Our DFT code, r²SCAN+rVV10+SOC single point with band energies (12 atoms, 63 k-points, bands at 11 k-points): 19 s on 16 vCPUs (AMD EPYC).", "Together these used 2.4 vCPU-hours."]}}